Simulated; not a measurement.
{"formula": "K2P2O5F2", "space_group": "C2/c", "property": "infrared spectrum", "method": {"name": "r²SCAN, from the harmonic vibrations at Γ and the Born charges", "program": "dft", "known_error": "In our tests of r²SCAN on 200 measured infrared and Raman lines of 41 crystals, half of the frequencies were within 1.6% and nine in ten within 7%, soft ones worst, but no intensity was compared with a measurement."}, "notes": ["By symmetry, the optical modes are 16Ag + 17Bg, seen in Raman spectra alone; and 15Au + 15Bu, seen in infrared spectra alone.", "Only a few kinds of bond are examined in naming a mode's motion, so it may also stretch others.", "The lines are at their harmonic, transverse frequencies. Stability away from Γ wasn't calculated. Intensities are areas, averaged over directions and for a mole of the formula as it's written. A relative one has the largest as 100, and is null where symmetry forbids the line. Brackets give the direction of the field that is absorbed. Only the main shares of the kinetic energy are given.", "The remaining notes are on the crystal's structure and ground state.", "The gap in r²SCAN is typically 20 to 30% too narrow, by our tests."], "structure": {"cell": {"a": 12.594, "b": 7.552, "c": 7.229, "beta": 91.77}, "sites": [["K", "8f", 0.1406, 0.1357, 0.3666], ["P", "8f", 0.098, 0.3026, 0.8596], ["O", "4e", 0, 0.604, 0.25], ["O", "8f", 0.0609, 0.2005, 0.0205], ["O", "8f", 0.1707, 0.2164, 0.7291], ["F", "8f", 0.1527, 0.4782, 0.9315]], "relaxed_in": "r²SCAN", "starting_structure": "a measured one from the Crystallography Open Database"}, "values": {"infrared_active_lines": 30, "strongest_line_cm-1": 1271, "its_intensity_km_per_mol": 1212, "total_intensity_km_per_mol": 4244, "highest_polar_longitudinal_frequency_cm-1": 1336, "lines": [{"frequency_cm-1": 39, "symmetry": "Bg", "relative_intensity": null, "raman_active": true, "kinetic_energy": "F 32%, K 26%, O 23%"}, {"frequency_cm-1": 60, "symmetry": "Bu (⊥ b)", "relative_intensity": 0, "raman_active": false, "kinetic_energy": "F 36%, O 27%, K 22%", "motion": "turns P₂O₅F₂ groups"}, {"frequency_cm-1": 65, "symmetry": "Bg", "relative_intensity": null, "raman_active": true, "kinetic_energy": "F 30%, O 30%, P 25%", "motion": "shifts P₂O₅F₂ groups"}, {"frequency_cm-1": 80, "symmetry": "Au (∥ b)", "relative_intensity": 0, "raman_active": false, "kinetic_energy": "F 52%, O 32%"}, {"frequency_cm-1": 81, "symmetry": "Ag", "relative_intensity": null, "raman_active": true, "kinetic_energy": "K 30%, F 29%, O 28%", "motion": "turns P₂O₅F₂ groups"}, {"frequency_cm-1": 83, "symmetry": "Ag", "relative_intensity": null, "raman_active": true, "kinetic_energy": "O 32%, K 27%, P 26%", "motion": "shifts P₂O₅F₂ groups"}, {"frequency_cm-1": 84, "symmetry": "Bu (⊥ b)", "relative_intensity": 0, "raman_active": false, "kinetic_energy": "O 50%, F 32%, K 16%", "motion": "turns P₂O₅F₂ groups"}, {"frequency_cm-1": 90, "symmetry": "Bg", "relative_intensity": null, "raman_active": true, "kinetic_energy": "O 44%, F 33%", "motion": "turns P₂O₅F₂ groups"}, {"frequency_cm-1": 94, "symmetry": "Bg", "relative_intensity": null, "raman_active": true, "kinetic_energy": "O 43%, K 37%"}, {"frequency_cm-1": 94, "symmetry": "Ag", "relative_intensity": null, "raman_active": true, "kinetic_energy": "O 59%, F 21%, K 16%", "motion": "bends P₂O₅F₂ groups"}, {"frequency_cm-1": 100, "symmetry": "Au (∥ b)", "relative_intensity": 2, "raman_active": false, "kinetic_energy": "O 48%, K 33%"}, {"frequency_cm-1": 114, "symmetry": "Ag", "relative_intensity": null, "raman_active": true, "kinetic_energy": "K 78%"}, {"frequency_cm-1": 118, "symmetry": "Bu (⊥ b)", "relative_intensity": 0, "raman_active": false, "kinetic_energy": "K 74%"}, {"frequency_cm-1": 121, "symmetry": "Bg", "relative_intensity": null, "raman_active": true, "kinetic_energy": "K 52%, O 28%, F 16%"}, {"frequency_cm-1": 121, "symmetry": "Ag", "relative_intensity": null, "raman_active": true, "kinetic_energy": "K 49%, O 26%"}, {"frequency_cm-1": 127, "symmetry": "Bg", "relative_intensity": null, "raman_active": true, "kinetic_energy": "O 55%, K 29%"}, {"frequency_cm-1": 132, "symmetry": "Au (∥ b)", "relative_intensity": 2, "raman_active": false, "kinetic_energy": "K 81%"}, {"frequency_cm-1": 137, "symmetry": "Au (∥ b)", "relative_intensity": 5, "raman_active": false, "kinetic_energy": "K 62%, O 24%"}, {"frequency_cm-1": 140, "symmetry": "Bu (⊥ b)", "relative_intensity": 6, "raman_active": false, "kinetic_energy": "K 58%, O 20%"}, {"frequency_cm-1": 151, "symmetry": "Bg", "relative_intensity": null, "raman_active": true, "kinetic_energy": "K 50%, O 42%"}, {"frequency_cm-1": 152, "symmetry": "Bu (⊥ b)", "relative_intensity": 0, "raman_active": false, "kinetic_energy": "O 73%", "motion": "bends P₂O₅F₂ groups"}, {"frequency_cm-1": 152, "symmetry": "Au (∥ b)", "relative_intensity": 2, "raman_active": false, "kinetic_energy": "O 44%, K 40%"}, {"frequency_cm-1": 166, "symmetry": "Ag", "relative_intensity": null, "raman_active": true, "kinetic_energy": "O 37%, K 35%, F 23%", "motion": "bends P₂O₅F₂ groups"}, {"frequency_cm-1": 168, "symmetry": "Bu (⊥ b)", "relative_intensity": 11, "raman_active": false, "kinetic_energy": "K 55%, O 35%"}, {"frequency_cm-1": 168, "symmetry": "Bg", "relative_intensity": null, "raman_active": true, "kinetic_energy": "K 76%, O 15%"}, {"frequency_cm-1": 170, "symmetry": "Au (∥ b)", "relative_intensity": 0, "raman_active": false, "kinetic_energy": "K 38%, O 37%, F 20%", "motion": "bends P₂O₅F₂ groups"}, {"frequency_cm-1": 173, "symmetry": "Ag", "relative_intensity": null, "raman_active": true, "kinetic_energy": "K 64%, O 27%"}, {"frequency_cm-1": 278, "symmetry": "Au (∥ b)", "relative_intensity": 0, "raman_active": false, "kinetic_energy": "F 69%, O 20%", "motion": "bends P₂O₅F₂ groups"}, {"frequency_cm-1": 280, "symmetry": "Ag", "relative_intensity": null, "raman_active": true, "kinetic_energy": "F 64%, O 23%", "motion": "bends P₂O₅F₂ groups"}, {"frequency_cm-1": 291, "symmetry": "Ag", "relative_intensity": null, "raman_active": true, "kinetic_energy": "O 80%", "motion": "bends P₂O₅F₂ groups"}, {"frequency_cm-1": 294, "symmetry": "Bg", "relative_intensity": null, "raman_active": true, "kinetic_energy": "O 46%, F 42%", "motion": "bends P₂O₅F₂ groups"}, {"frequency_cm-1": 296, "symmetry": "Au (∥ b)", "relative_intensity": 0, "raman_active": false, "kinetic_energy": "O 83%", "motion": "bends P₂O₅F₂ groups"}, {"frequency_cm-1": 301, "symmetry": "Bu (⊥ b)", "relative_intensity": 0, "raman_active": false, "kinetic_energy": "O 46%, F 42%", "motion": "bends P₂O₅F₂ groups"}, {"frequency_cm-1": 379, "symmetry": "Bg", "relative_intensity": null, "raman_active": true, "kinetic_energy": "O 67%, F 30%", "motion": "bends P₂O₅F₂ groups"}, {"frequency_cm-1": 387, "symmetry": "Bu (⊥ b)", "relative_intensity": 0, "raman_active": false, "kinetic_energy": "O 66%, F 30%", "motion": "bends P₂O₅F₂ groups"}, {"frequency_cm-1": 450, "symmetry": "Ag", "relative_intensity": null, "raman_active": true, "kinetic_energy": "O 86%", "motion": "bends P₂O₅F₂ groups"}, {"frequency_cm-1": 452, "symmetry": "Au (∥ b)", "relative_intensity": 6, "raman_active": false, "kinetic_energy": "O 86%", "motion": "bends P₂O₅F₂ groups"}, {"frequency_cm-1": 455, "symmetry": "Ag", "relative_intensity": null, "raman_active": true, "kinetic_energy": "O 50%, P 25%, F 25%", "motion": "bends P₂O₅F₂ groups"}, {"frequency_cm-1": 458, "symmetry": "Au (∥ b)", "relative_intensity": 0, "raman_active": false, "kinetic_energy": "O 49%, F 27%, P 24%", "motion": "bends P₂O₅F₂ groups"}, {"frequency_cm-1": 470, "symmetry": "Bu (⊥ b)", "relative_intensity": 17, "raman_active": false, "kinetic_energy": "O 55%, P 23%, F 22%", "motion": "bends P₂O₅F₂ groups"}, {"frequency_cm-1": 475, "symmetry": "Bg", "relative_intensity": null, "raman_active": true, "kinetic_energy": "O 59%, F 22%, P 20%", "motion": "bends P₂O₅F₂ groups"}, {"frequency_cm-1": 506, "symmetry": "Bu (⊥ b)", "relative_intensity": 22, "raman_active": false, "kinetic_energy": "O 53%, P 36%", "motion": "bends P₂O₅F₂ groups"}, {"frequency_cm-1": 523, "symmetry": "Bu (⊥ b)", "relative_intensity": 7, "raman_active": false, "kinetic_energy": "O 76%, P 17%", "motion": "bends P₂O₅F₂ groups"}, {"frequency_cm-1": 523, "symmetry": "Bg", "relative_intensity": null, "raman_active": true, "kinetic_energy": "O 52%, P 38%", "motion": "bends P₂O₅F₂ groups"}, {"frequency_cm-1": 532, "symmetry": "Bg", "relative_intensity": null, "raman_active": true, "kinetic_energy": "O 75%, P 17%", "motion": "bends P₂O₅F₂ groups"}, {"frequency_cm-1": 548, "symmetry": "Au (∥ b)", "relative_intensity": 1, "raman_active": false, "kinetic_energy": "O 58%, F 23%, P 18%", "motion": "bends P₂O₅F₂ groups"}, {"frequency_cm-1": 552, "symmetry": "Ag", "relative_intensity": null, "raman_active": true, "kinetic_energy": "O 60%, F 23%, P 17%", "motion": "bends P₂O₅F₂ groups"}, {"frequency_cm-1": 723, "symmetry": "Au (∥ b)", "relative_intensity": 12, "raman_active": false, "kinetic_energy": "O 53%, P 41%", "motion": "stretches P–O symmetrically"}, {"frequency_cm-1": 732, "symmetry": "Ag", "relative_intensity": null, "raman_active": true, "kinetic_energy": "O 54%, P 41%", "motion": "stretches P–O symmetrically"}, {"frequency_cm-1": 798, "symmetry": "Bg", "relative_intensity": null, "raman_active": true, "kinetic_energy": "F 55%, P 35%", "motion": "stretches P–F"}, {"frequency_cm-1": 805, "symmetry": "Bu (⊥ b)", "relative_intensity": 31, "raman_active": false, "kinetic_energy": "F 53%, P 35%", "motion": "stretches P–F"}, {"frequency_cm-1": 833, "symmetry": "Ag", "relative_intensity": null, "raman_active": true, "kinetic_energy": "P 49%, F 48%", "motion": "stretches P–F"}, {"frequency_cm-1": 843, "symmetry": "Au (∥ b)", "relative_intensity": 23, "raman_active": false, "kinetic_energy": "P 50%, F 47%", "motion": "stretches P–F"}, {"frequency_cm-1": 974, "symmetry": "Bu (⊥ b)", "relative_intensity": 54, "raman_active": false, "kinetic_energy": "O 85%", "motion": "stretches P–O antisymmetrically"}, {"frequency_cm-1": 978, "symmetry": "Bg", "relative_intensity": null, "raman_active": true, "kinetic_energy": "O 84%", "motion": "stretches P–O antisymmetrically"}, {"frequency_cm-1": 1111, "symmetry": "Bg", "relative_intensity": null, "raman_active": true, "kinetic_energy": "O 74%, P 25%", "motion": "stretches P–O symmetrically"}, {"frequency_cm-1": 1113, "symmetry": "Bu (⊥ b)", "relative_intensity": 5, "raman_active": false, "kinetic_energy": "O 73%, P 26%", "motion": "stretches P–O symmetrically"}, {"frequency_cm-1": 1145, "symmetry": "Au (∥ b)", "relative_intensity": 41, "raman_active": false, "kinetic_energy": "O 70%, P 29%", "motion": "stretches P–O symmetrically"}, {"frequency_cm-1": 1157, "symmetry": "Ag", "relative_intensity": null, "raman_active": true, "kinetic_energy": "O 69%, P 31%", "motion": "stretches P–O symmetrically"}, {"frequency_cm-1": 1271, "symmetry": "Bu (⊥ b)", "relative_intensity": 100, "raman_active": false, "kinetic_energy": "O 54%, P 46%", "motion": "stretches P–O antisymmetrically"}, {"frequency_cm-1": 1272, "symmetry": "Ag", "relative_intensity": null, "raman_active": true, "kinetic_energy": "O 55%, P 45%", "motion": "stretches P–O antisymmetrically"}, {"frequency_cm-1": 1280, "symmetry": "Au (∥ b)", "relative_intensity": 0, "raman_active": false, "kinetic_energy": "O 54%, P 46%", "motion": "stretches P–O antisymmetrically"}, {"frequency_cm-1": 1286, "symmetry": "Bg", "relative_intensity": null, "raman_active": true, "kinetic_energy": "O 54%, P 46%", "motion": "stretches P–O antisymmetrically"}]}, "ground_state": {"method": "r²SCAN", "program": "dft", "energy_above_hull_meV_per_atom": 0, "magnetic_order": "none"}, "notes_on_the_results": {"notes": ["The Born charges, as means over directions and each element's atoms, are 1.20 for K, 3.07 for P, −1.35 for O and −0.90 for F. A line's dipole needn't follow from the mean Born charges, since their principal values run from −2.78 to −0.87 for O and from −1.59 to −0.53 for F."]}, "run_times": {"this_property": ["r²SCAN DFPT Γ-point phonons, permittivity and Born charges with their ground state (22 atoms, 30 k-points, further k-points of its own for the field's response): 49 s on 16 vCPUs (AMD EPYC)."]}}